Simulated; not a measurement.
{"formula": "InGa3O6", "space_group": "P-1", "property": "point defect", "of": {"defect": "Fe on Ga's site", "site": ["Ga", "2i", 0.4222, 0.6883, 0.8169]}, "method": {"name": "r²SCAN supercell at one k-point, searched from several starting structures in PBEsol, relaxed in VASP, given its energies by single points in our DFT code, corrected for its size, and set against HSE06's band edges", "program": "VASP 6.6.1 for the supercells' structures, with our DFT code for their energies, our DFT code for the band edges and the permittivity, and pydefect 0.10.1 for the correction", "known_error": "Twenty-nine levels of Ti to Cu, nearly all in tetrahedral semiconductors, were 0.2 eV from measured ones on average, but both in gaps of over 3.5 eV were 0.8 too high; formation energies were 0.5 eV off for Schottky and Frenkel pairs, nearly all in halides, and a like calculation of neutral oxygen vacancies was 0.8 eV off. All those tests but the oxygen vacancies' had VASP's energies for the supercells, and not our DFT code's. The cells weren't relaxed again in our DFT code, which would usually change the energies only slightly. A capture's relaxation and emission peak are more sensitive to that."}, "notes": ["The remaining notes are on the crystal's structure and ground state.", "The gap in r²SCAN is typically 20 to 30% too narrow, by our tests."], "caution": "Some of these results are doubtful; see the notes after them.", "values": {"host_band_gap_eV": 3.76, "stable_charges": [2, 1, 0], "transition_levels": [{"charges": "+2/+1", "above_valence_band_eV": 0.87, "below_conduction_band_eV": 2.9}, {"charges": "+1/0", "above_valence_band_eV": 1.35, "below_conduction_band_eV": 2.41}], "formation_energy_with_fermi_level_at_valence_band_top_eV": {"+2": -2.0, "+1": -1.14, "0": 0.22, "-1": 4.32}, "formation_energy_with_fermi_level_in_mid_gap_eV": 0.22, "growth_for_these_energies": {"favours_the_defect": "most", "chemical_potentials_from_elements_at_0_K_eV": {"Fe": -0.65, "Ga": -1.65}, "in_equilibrium_with": ["the phases into which the crystal would decompose, in its place", "solid InGaO₃ from the Materials Project", "solid Fe₂O₃ from the Materials Project"]}, "unpaired_electrons": {"+2": 3, "+1": 4, "0": 5}, "capture_of_a_carrier": {"charge_before": 1, "captures": "electron", "zero_phonon_line_eV": 2.41, "relaxation_energy_eV": 0.95, "mean_phonon_energy_meV": 77, "huang_rhys_factor": 12.4, "classical_barrier_to_nonradiative_capture_eV": 0.56, "emission_peak_if_radiative_eV": 1.46, "emission_width_at_300_K_eV": 0.67}}, "structure": {"cell": {"a": 6.289, "b": 6.498, "c": 6.677, "alpha": 72, "beta": 61.95, "gamma": 75.79}, "sites": [["In", "2i", 0.0768, 0.3118, 0.195], ["Ga", "2i", 0.1081, 0.1729, 0.7089], ["Ga", "2i", 0.4052, 0.8117, 0.2941], ["Ga", "2i", 0.4222, 0.6883, 0.8169], ["O", "2i", 0.0628, 0.6664, 0.0614], ["O", "2i", 0.1295, 0.9665, 0.2635], ["O", "2i", 0.2392, 0.3233, 0.4042], ["O", "2i", 0.3013, 0.6778, 0.6035], ["O", "2i", 0.3683, 0.0101, 0.7688], ["O", "2i", 0.4555, 0.3527, 0.9321]], "relaxed_in": "r²SCAN", "starting_structure": "an ordered model of a disordered alloy, made by putting other elements into a structure from the Materials Project or the Crystallography Open Database and relaxing it with the learned potential PET-OMat"}, "ground_state": {"method": "r²SCAN", "program": "our DFT code", "energy_above_hull_meV_per_atom": 12, "magnetic_order": "none"}, "notes_on_the_results": {"notes": ["Charges from +3 to −3 were calculated, in a supercell of 80 atoms whose images lie 9.7 Å apart. There, at one mean-value k-point, away from Γ, VASP relaxed 35 defect structures with PBEsol, and then, with r²SCAN, the best at each charge that the defect held. A relaxation stops, often at its first step in the second functional, once it is predicted to gain under 4 meV more in the first or 8 meV in the second, and that gain is counted. One that runs out of steps may have up to 50 meV left. The size correction (after Kumagai and Oba) uses a static permittivity of 9.4 to 12.1 by axis. Of three sites it is on the one that is lowest at a charge of −1, by 1.42 and 1.43 eV in PBEsol. Its other charges were started only there, and on another site its levels may differ.", "Aligned by the mean electrostatic potential, HSE06's valence-band top lies 0.84 eV below r²SCAN's, and its conduction-band bottom 0.29 eV above r²SCAN's, whose gap is 2.63 eV with the supercell's settings. Unless it is said below, a deep level stays put while those edges move, so its depth changes by that edge's shift.", "The formation energies and levels are from single points in our DFT code with r²SCAN, at the same k-point, on the structures that VASP relaxed: the perfect cell's and the defect's at charges of +3, +2, +1, 0, −1 and −3. The elements' energies are our DFT code's too, as the chemical potentials are. The structures, the spins, the orbitals that decide which states count and the relaxation that follows a capture are VASP's. So are r²SCAN's own gap and band edges above.", "No negative state was found to be stable in the gap (though the crossing (0/−1) lies only 0.34 eV inside the conduction band).", "At a charge of 0, with five unpaired electrons and 86% of the atoms' spin on one Fe, it has 6 O at 1.93 to 2.14 Å, where Ga had 6 O at 1.93 to 2.08 Å. At a charge of +1, with four unpaired electrons and 87% of the atoms' spin on one Fe, it has 6 O at 1.83 to 2.16 Å, where Ga had 6 O at 1.93 to 2.08 Å. At a charge of +2, with three unpaired electrons and 83% of the atoms' spin on one Fe, it has 6 O at 1.81 to 1.97 Å, where Ga had 6 O at 1.93 to 2.08 Å.", "These energies put the crystal 12 meV per atom above its competing phases of other formulas, which is within the functional's error, so it is taken as level with them, which narrows the chemical potentials' range or fixes them.", "At a charge of +1 the defect can capture an electron from the conduction-band bottom, which frees 2.41 eV. The atoms then move, by 1.7 amu^½ Å in mass-weighted distance, and give 0.95 eV to phonons, so the emission peaks at 1.46 eV. Of that relaxation, 0.31 eV is the correction for the cell's size, mostly for the ions' polarisation beyond it. The motion and its forces are only those within the cell. By the forces that set off that motion, the phonons' mean energy is 77 meV, and so the Huang–Rhys factor is 12. That makes the band 0.63 eV wide at half its height in the cold, and 0.67 eV at 300 K. The two states' parabolas cross 0.56 eV up, which is the classical barrier to capture without light. Any error in HSE06's gap passes into these energies. Stiff modes rule the phonons' mean energy, so the Huang–Rhys factor is a lower bound. This isn't the light of a transition within Fe's own d or f shells, which wasn't calculated. In our tests in GaN, this method's emission peaks were 0.15 to 0.9 eV too low.", "At a charge of +2 at least one starting structure didn't settle, or rearranged the whole cell, and is left out. Where Fe has a partly filled d or f shell, its levels are less sure, since r²SCAN misplaces such a shell.", "With the Fermi level at the valence-band top, the formation energy is 1.21 eV at a charge of +3 and 16.13 eV at −3. By these runs those charges are never stable, and in a larger cell the defect may not keep them.", "O₂ is taken as no richer than at 1000 K and 1 bar, and all else is at 0 K. With the Fermi level less than 1.14 eV above the valence-band top its energy is below zero, so it would form until it had pushed the Fermi level back.", "Only the nearest neighbours are listed, so longer bonds may be left out. HSE06 often makes so wide a gap too narrow, by a few tenths of an eV or, in the widest, by over 2 eV, so levels may lie further from one edge or both than is given, and one just inside the true gap may be missed. The edges' error also passes into the formation energies of charged states, and of those with a shallow or localised carrier."]}, "run_times": {"this_property": ["Our DFT code, r²SCAN single point, 8 runs: from 10 s (20 atoms, 48 k-points) to 81 s (80 atoms, 1 k-point, spin-polarised, charged cell) on 4 vCPUs, summing to 5.7 min.", "Our DFT code, HSE06 single point with band energies (20 atoms, 48 k-points, bands at 3 k-points): 2.9 min on 16 vCPUs (AMD EPYC).", "Our DFT code, r²SCAN single point with band energies (20 atoms, 100 k-points, bands at 4 k-points): 9 s on 16 vCPUs (AMD EPYC).", "Our DFT code, r²SCAN DFPT Γ-point phonons, permittivity and Born charges with their ground state (20 atoms, 80 k-points, 80-point k-mesh for the density and further k-points of its own for the field's response): 2.5 min on 16 vCPUs (AMD EPYC).", "pydefect, finite-size charge corrections, 36 runs: 2 to 3 s each on 4 vCPUs, summing to 89 s.", "Its runs, timed or not, include those on the perfect crystal, and any on an element, but not those behind its hull of competing phases."]}}